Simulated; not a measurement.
{"formula": "BaAg2S2", "space_group": "I4/mmm", "property": "effective masses", "method": {"name": "r²SCAN without spin–orbit coupling or phonons, as the bare bands' conductivity masses, averaged over each edge's carriers at 300 K", "program": "The DFT code and BoltzTraP2 26.3.1", "known_error": "In our tests against HSE06 with spin–orbit coupling, r²SCAN's mean masses were 8% off for the electrons of 12 semiconductors and 13% off for the holes of nine, which were mostly too light."}, "notes": ["A carrier's mass is the harmonic mean over directions.", "The distance to the next band is the least at one k-point, among the states within 0.1 eV of the edge.", "Coordinates of k are in the reciprocal axes of the conventional cell.", "The remaining notes are on the crystal's structure and ground state.", "r²SCAN puts Cu's and Ag's filled d levels too high, so such a compound's gap is typically 0.6 to 1.1 eV too narrow, and can close."], "caution": "The crystal's structure or ground state is in some doubt; see the notes after the results.", "values": {"electron_mass_mₑ": 0.25, "electron_masses_by_direction_mₑ": {"in the ab plane": 0.28, "along c": 0.2}, "electron_density_of_states_mass_mₑ": 0.24, "effective_density_of_conduction_states_at_300_K_per_cm3": 2.9e+18, "conduction_bottom_at": "Γ", "distance_to_the_next_conduction_band_eV": 0.38, "hole_mass_mₑ": 1.2, "hole_masses_by_direction_mₑ": {"in the ab plane": 1.4, "along c": 0.84}, "hole_density_of_states_mass_mₑ": 3.1, "effective_density_of_valence_states_at_300_K_per_cm3": 1.4e+20, "valence_top_at": "near k = (0.14, 0.14, 1)", "distance_to_the_next_valence_band_eV": 0.15}, "structure": {"cell": {"a": 4.075, "c": 13.706}, "sites": [["Ag", "4d", 0, 0.5, 0.25], ["Ba", "2a", 0, 0, 0], ["S", "4e", 0, 0, 0.3774]], "relaxed_in": "r²SCAN", "starting_structure": "a calculated one from the Open Quantum Materials Database"}, "ground_state": {"method": "r²SCAN", "program": "dft", "energy_above_hull_meV_per_atom": 44, "magnetic_order": "none"}, "notes_on_the_results": {"notes": ["The remaining notes are on the crystal's structure and ground state.", "The crystal lies 44 meV per atom above another structure of this formula, one from our own calculations in space group R-3.", "Another structure of this formula, a measured one (COD 1509711) in space group P-3m1, lies 18 meV per atom below the crystal."]}, "run_times": {"this_property": ["r²SCAN single point with band energies, 7 runs (5 atoms, 72 k-points): from 5 s (bands at 1 k-point) to 13 s (bands at 320 k-points) on 4 vCPUs (AMD EPYC), summing to 59 s.", "BoltzTraP2, band interpolation and Boltzmann transport (5 atoms, 5 bands, 540 irreducible k-points): 32 s on 4 vCPUs (AMD EPYC).", "Together these used 6.1 vCPU-minutes."]}}